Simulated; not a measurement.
{"formula": "Er5Ru19P12", "space_group": "P-62m", "property": "Mössbauer parameters", "of": {"nucleus": "99Ru"}, "method": {"name": "r²SCAN", "program": "our DFT code", "known_error": "In our tests its isomer shifts missed 11 measured ones by 0.06 mm/s on average, of a range of 1.9."}, "notes": ["The parameters are for atoms at rest. Velocities are for the γ ray of 89.4 keV. The coupling is eQVzz, for the excited level's tabulated quadrupole moment Q of +231 mb (Stone, IAEA, INDC(NDS)-0833, 2021). A site's number counts its element's sites in the structure's order.", "The isomer shift is against Ru metal, from the density at the nucleus by a straight line that is fitted to the measured shifts of 11 sites. Four of those are complex ions, which we calculated in salts of our own choice. We haven't compared this nucleus's calculated couplings with measured ones. Any hyperfine field from the 4f moments of Er is left out.", "The remaining notes are on the crystal's structure and ground state.", "Er is calculated as trivalent, with its 4f electrons held in the core, so their moment and levels are left out. Its PAW file is pslibrary's, regenerated with an added f projector that was set by agreement with VASP."], "values": {"sites": {"Ru1": {"isomer_shift_mm_per_s": -0.05, "quadrupole_coupling_mm_per_s": 1.19, "Vzz_1e21_V_per_m2": 15.3, "asymmetry": 0, "Vzz_axis": "along c"}, "Ru2": {"isomer_shift_mm_per_s": -0.64, "quadrupole_coupling_mm_per_s": -0.68, "Vzz_1e21_V_per_m2": -8.81, "asymmetry": 0.71, "Vzz_axis": "at right angles to c (towards a neighbouring P)"}, "Ru3": {"isomer_shift_mm_per_s": -0.29, "quadrupole_coupling_mm_per_s": 0.36, "Vzz_1e21_V_per_m2": 4.65, "asymmetry": 0.43, "Vzz_axis": "at right angles to c"}, "Ru4": {"isomer_shift_mm_per_s": -0.36, "quadrupole_coupling_mm_per_s": 0.43, "Vzz_1e21_V_per_m2": 5.53, "asymmetry": 0.09, "Vzz_axis": "at right angles to c"}, "Ru5": {"isomer_shift_mm_per_s": -0.38, "quadrupole_coupling_mm_per_s": 0.28, "Vzz_1e21_V_per_m2": 3.65, "asymmetry": 0.55, "Vzz_axis": "at right angles to c"}}, "mean_isomer_shift_mm_per_s": -0.38}, "structure": {"cell": {"a": 12.413, "c": 3.95}, "sites": [["Er", "2c", "1/3", "2/3", 0], ["Er", "3g", 0.1834, 0, 0.5], ["Ru", "1a", 0, 0, 0], ["Ru", "3f", 0.5547, 0, 0], ["Ru", "3g", 0.7178, 0, 0.5], ["Ru", "6j", 0.1852, 0.8083, 0], ["Ru", "6k", 0.1261, 0.4925, 0.5], ["P", "3f", 0.3726, 0, 0], ["P", "3f", 0.8157, 0, 0], ["P", "6k", 0.1716, 0.6941, 0.5]], "relaxed_in": "r²SCAN", "starting_structure": "a calculated one from the Materials Project"}, "ground_state": {"method": "r²SCAN", "program": "our DFT code", "energy_above_hull_meV_per_atom": 0, "magnetic_order_without_4f_moments": "none"}, "notes_on_the_results": {"notes": ["By Löwdin's projections, Ru1's d orbitals hold 7.66 electrons, and dxy + dx²−y² − (dxz + dyz)/2 − dz² is −0.22, with z along the axis of Vzz; Ru2's d orbitals hold 7.40 electrons, and dxy + dx²−y² − (dxz + dyz)/2 − dz² is 0.00, with z along the axis of Vzz; Ru4's d orbitals hold 7.50 electrons, and dxy + dx²−y² − (dxz + dyz)/2 − dz² is −0.13, with z along the axis of Vzz. These counts move charge from anions to cations, so they compare only between sites with like neighbours, and to about 0.03 electron. A positive imbalance makes Vzz more positive, but uneven p orbitals, which aren't counted, often outweigh it."]}, "run_times": {"this_property": ["Our DFT code, r²SCAN single point with electric field gradients, 2 runs (36 atoms): 33 s (176 k-points) and 1.8 min (325 k-points) on 16 vCPUs.", "Our DFT code, r²SCAN single point (36 atoms, 208 k-points): 42 s on 16 vCPUs (AMD EPYC).", "Together these used 49 vCPU-minutes."]}}